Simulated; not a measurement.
{"formula": "CsTlAgCl3", "space_group": "P2_1/m", "property": "refractive index and optical absorption", "method": {"name": "r²SCAN+rVV10 by independent particles, moved to HSE06's gap, without excitons, local fields, phonons or spin–orbit coupling", "program": "dft", "known_error": "In our tests on 54 crystals with direct gaps over 1.2 eV, it missed the refractive index measured below the gap by 3% on average, while Abbe numbers were about a quarter too high, and absorption near the edge was often only half the measured."}, "notes": ["If p, d or f levels of Tl form a band edge, spin–orbit coupling mixes them, which can brighten a weak or forbidden transition, though not one that parity forbids, and can shrink the spread between polarisations.", "The onsets rest on HSE06's gap, which is too narrow in such halides, and leave out excitons, which lower a real edge and so take back part of that error. In our tests on five, that gap lay from 1.5 eV under the measured edge of absorption to 0.3 above it.", "In our tests on five halides of Tl or Pb, HSE06's gap with the coupling was 0.4 to 1.0 eV narrower than the measured one.", "Coordinates of k are in the reciprocal axes of the conventional cell.", "The remaining notes are on the crystal's structure and ground state.", "r²SCAN+rVV10 puts Cu's and Ag's filled d levels too high, so such a compound's gap is typically 1 to 2 eV too narrow, and can close."], "structure": {"cell": {"a": 9.69, "b": 4.348, "c": 9.969, "beta": 101.49}, "sites": [["Cs", "2e", 0.1765, 0.25, 0.2175], ["Tl", "2e", 0.65, 0.25, 0.1634], ["Ag", "2e", 0.1158, 0.25, 0.6188], ["Cl", "2e", 0.1065, 0.25, 0.8675], ["Cl", "2e", 0.58, 0.25, 0.8593], ["Cl", "2e", 0.8299, 0.25, 0.5036]], "relaxed_in": "r²SCAN+rVV10", "starting_structure": "a calculated one from the Alexandria database"}, "values": {"refractive_index_at_long_wavelengths": 1.8, "electronic_permittivity": 3.24, "refractive_index_at_589_nm": 1.84, "refractive_index_at_589_nm_by_polarisation": {"at 25° from a": 1.82, "along b": 1.85, "at 36° from c": 1.85}, "birefringence_at_long_wavelengths": 0.028, "birefringence_at_589_nm": 0.034, "abbe_number": 26, "onset_of_direct_absorption_at_1_per_μm_eV": 4.24, "onset_above_band_gap_eV": 0.15, "onset_of_direct_absorption_at_10_per_μm_eV": 5.04, "direct_absorption_at_589_nm_per_μm": 0, "efficiency_of_an_ideal_solar_cell_0.5_μm_thick_by_direct_absorption_percent": 0.0}, "ground_state": {"method": "r²SCAN+rVV10", "program": "dft", "energy_above_hull_meV_per_atom": 51, "magnetic_order": "none"}, "notes_on_the_results": {"notes": ["Every transition is moved up by 0.69 eV, which makes the least direct gap 4.12 eV, as in HSE06. The band gap in HSE06 is 4.09 eV, and without phonons nothing is absorbed between the two.", "The transition across r²SCAN+rVV10's least direct gap, at the zone-boundary point k = (0.5, 0, 0), is forbidden or nearly so: its Kane energy 2|p|²/m is under 0.01 eV. The first transition at that point whose mean Kane energy is 1 eV or more lies 1.31 eV higher.", "Some polarisation reaches 1 per μm at 4.22 eV, and at 4.37 eV all of them do, a spread of 0.15 eV. The first polarisation lies at 44° from a and the last at 5° from c, 63° apart.", "Up to 11 eV, the mean ε₂, smoothed by 0.1 eV, has peaks of 1.7 at 5.2 eV, 3.4 at 6.4 eV and 3.9 at 7.4 eV."]}, "run_times": {"this_property": ["HSE06 single point with band energies (12 atoms, 12 k-points, bands at 5 k-points): 24 s on 16 vCPUs (Intel Xeon).", "r²SCAN+rVV10 single point with independent-particle optics (12 atoms, 48 k-points, 133 bands, k·p interpolation between the k-points): 1.7 min on 4 vCPUs (Intel Xeon).", "r²SCAN+rVV10 single point with independent-particle optics (12 atoms, 48 k-points, 1 k-point for the optics, 29 empty bands): 57 s on 4 vCPUs (Intel Xeon).", "Together these used 17 vCPU-minutes."]}}